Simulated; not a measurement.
{"formula": "Ru2CuZn9", "space_group": "P4/mmm", "property": "electric field gradients and quadrupole couplings", "method": {"name": "r²SCAN", "program": "dft", "known_error": "In our tests on 74 crystals, none a known magnet or with a U, 83 quadrupole couplings lay typically 10% from the measured ones, but small ones can be far off, and in four salts with nearly degenerate d orbitals Fe's Mössbauer splittings were mostly 1.6 to 3 times too large."}, "notes": ["The gradients are for atoms at rest. Vzz is the tensor's principal value of largest size. A coupling is the size of eQVzz/h, for the isotope's tabulated quadrupole moment Q (Stone, IAEA, INDC(NDS)-0833, 2021). A site's number counts its element's sites in the structure's order.", "At Ru, Zn1, Zn2, Zn3 and Zn4, a coarser mesh of k-points may change the gradient by up to a quarter, or by 0.04 × 10²¹ V/m² where it is small.", "The gradients are those of the magnetic state, whose order, uneven filling of the orbitals or slight distortion can give a site a gradient or an asymmetry that the structure's symmetry forbids. Where it makes a site's atoms differ, the largest is given. An NQR line leaves out the hyperfine field of that order, which would split it."], "caution": "Some of these results are doubtful; see the notes after them.", "values": {"sites": {"Ru": {"Vzz_1e21_V_per_m2": -3.96, "asymmetry": 0.0, "isotope": "101Ru", "quadrupole_coupling_size_MHz": 44.0, "highest_NQR_line_MHz": 13.2}, "Cu": {"Vzz_1e21_V_per_m2": 0.35, "asymmetry": 0.0, "Vzz_axis": "along c", "isotope": "63Cu", "quadrupole_coupling_size_MHz": 1.84, "highest_NQR_line_MHz": 0.92}, "Zn1": {"Vzz_1e21_V_per_m2": -2.32, "asymmetry": 0.0, "isotope": "67Zn", "quadrupole_coupling_size_MHz": 6.84, "highest_NQR_line_MHz": 2.05}, "Zn2": {"Vzz_1e21_V_per_m2": 7.61, "asymmetry": 0.07, "isotope": "67Zn", "quadrupole_coupling_size_MHz": 22.5, "highest_NQR_line_MHz": 6.73}, "Zn3": {"Vzz_1e21_V_per_m2": 6.21, "asymmetry": 0.0, "isotope": "67Zn", "quadrupole_coupling_size_MHz": 18.3, "highest_NQR_line_MHz": 5.5}, "Zn4": {"Vzz_1e21_V_per_m2": 2.51, "asymmetry": 0.7, "isotope": "67Zn", "quadrupole_coupling_size_MHz": 7.39, "highest_NQR_line_MHz": 2.06}}}, "structure": {"cell": {"a": 3.722, "c": 11.576}, "sites": [["Ru", "2g", 0, 0, 0.3381], ["Cu", "1a", 0, 0, 0], ["Zn", "1c", 0.5, 0.5, 0], ["Zn", "2e", 0, 0.5, 0.5], ["Zn", "2h", 0.5, 0.5, 0.3289], ["Zn", "4i", 0, 0.5, 0.1648]], "relaxed_in": "r²SCAN", "starting_structure": "a calculated one from the Alexandria database"}, "ground_state": {"method": "r²SCAN", "program": "dft", "energy_above_hull_meV_per_atom": 34, "magnetic_order": "antiferromagnetic", "kind_of_order_is_decided_in_this_method": false}, "notes_on_the_results": {"notes": ["At Cu, a coarser mesh of k-points changes the gradient by 6%.", "By Löwdin's projections, Cu's d orbitals hold 9.83 electrons, and dxy + dx²−y² − (dxz + dyz)/2 − dz² is −0.01, with z along the axis of Vzz. These counts move charge from anions to cations, so they compare only between sites with like neighbours, and to about 0.03 electron. A positive imbalance makes Vzz more positive, but uneven p orbitals, which aren't counted, often outweigh it.", "The remaining notes are on the crystal's structure and ground state.", "The magnetic order is undecided, since the lowest states are too close to rank with confidence. DFT often gives a metal weak moments that the real one lacks, so this one's may not be real.", "The ground state leaves out spin–orbit coupling, which is strong on Ru, and can change or remove the moments, and with them the order and any gap."]}, "run_times": {"this_property": ["r²SCAN single point with electric field gradients, 2 runs (24 atoms, spin-polarised): 48 s (507 k-points) and 77 s (576 k-points) on 16 vCPUs (AMD EPYC).", "r²SCAN single point (24 atoms, 392 k-points, spin-polarised): 71 s on 16 vCPUs (AMD EPYC).", "Together these used 52 vCPU-minutes."]}}